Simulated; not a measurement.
{"formula": "NbMoSi4", "space_group": "P2", "property": "plasma frequency and Fermi velocity", "method": {"name": "r²SCAN", "program": "The DFT code and BoltzTraP2 26.3.1", "known_error": "In our tests on 28 metals, its plasma frequencies missed the measured ones by 13% in the median and were mostly too high, most of all in the magnets Fe and FeSn, at 1.7 and 2.6 times the measured."}, "notes": ["BoltzTraP2 interpolated the bands from 286 irreducible k-points. The sums over the Fermi surface are at 300 K, without spin–orbit coupling. The plasma frequency is Drude's, unscreened. All electrons are taken to have one mean free path λ, which isn't calculated. Correlations that make electrons heavier are left out."], "structure": {"cell": {"a": 4.688, "b": 13.068, "c": 4.705, "beta": 119.7}, "sites": [["Nb", "1a", 0, 0, 0], ["Nb", "1a", 0, 0.4988, 0], ["Nb", "1c", 0.5, 0.6659, 0], ["Mo", "1b", 0, 0.3319, 0.5], ["Mo", "1b", 0, 0.8329, 0.5], ["Mo", "1c", 0.5, 0.167, 0], ["Si", "2e", 0.1772, 0.1669, 0.3412], ["Si", "2e", 0.1801, 0.6671, 0.3424], ["Si", "2e", 0.3363, 0.4982, 0.6558], ["Si", "2e", 0.338, 0.8328, 0.1794], ["Si", "2e", 0.3397, 0.9995, 0.6636], ["Si", "2e", 0.3424, 0.3319, 0.1763]], "relaxed_in": "r²SCAN", "starting_structure": "a calculated one from the Materials Project"}, "values": {"plasma_frequency_eV": 2.1, "rms_fermi_velocity_1e5_m_per_s": 2.89, "resistivity_times_mean_free_path_1e-16_ohm_m2": 37.1, "lowest_plasma_frequency_eV": 1.81, "highest_plasma_frequency_eV": 2.23, "resistivity_times_mean_free_path_along_best_axis_1e-16_ohm_m2": 31.9, "resistivity_times_mean_free_path_along_worst_axis_1e-16_ohm_m2": 48.4}, "ground_state": {"method": "r²SCAN", "program": "dft", "energy_above_hull_meV_per_atom": 29, "magnetic_order": "none"}, "notes_on_the_results": {"notes": ["The plasma frequency is 1.81 eV along b and 2.23 across that direction, with a root mean square of 2.10. On their own k-mesh, these sums have 0.28 states per eV and atom at the Fermi level.", "The resistivity times λ is 31.9 × 10⁻¹⁶ Ω m² at 2° from c, 34.8 at 2° from the normal to the bc plane and 48.4 along b, with a harmonic mean of 37.1."]}, "run_times": {"this_property": ["r²SCAN single point with band energies, 3 runs (18 atoms, 225 k-points): from 14 s (bands at 104 k-points) to 96 s (bands at 320 k-points) on 16 vCPUs, summing to 2.5 min.", "BoltzTraP2, band interpolation and Boltzmann transport, 2 runs (18 atoms, 5 bands): 3 s (104 irreducible k-points) and 3 s (286 irreducible k-points) on 4 vCPUs (Intel Xeon).", "Together these used 40 vCPU-minutes."]}}